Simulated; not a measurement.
{"formula": "Ca3GeN3", "space_group": "R-3", "property": "Bader charges", "method": {"name": "r²SCAN, with Bader's analysis of the density", "program": "our DFT code", "known_error": "In our tests on over 100 crystals, our DFT code's and VASP's mean charges of an element differed by 0.01 e in the median, and by about 0.3 e at most, in perchlorates, where our DFT code's match a calculation with all the electrons."}, "notes": ["A Bader charge is not an oxidation state: in a salt it's usually smaller, and in an alloy it also counts how the atoms share the space.", "Our own script averages the atoms' charges, and gives any maximum of the density on a bond between two like atoms of a non-metal or metalloid to those atoms."], "values": {"mean_charges_e": {"Ca": 1.45, "Ge": 1.28, "N": -1.88}, "mean_basin_volumes_Å3": {"Ca": 13.6, "Ge": 12.7, "N": 19.8}}, "structure": {"cell": {"a": 9.176, "c": 9.29}, "sites": [["Ca", "18f", 0.047, 0.2783, 0.1754], ["Ge", "6c", 0, 0, 0.3695], ["N", "18f", 0.0425, 0.2143, 0.6951]], "relaxed_in": "r²SCAN", "starting_structure": "a calculated one from the Open Quantum Materials Database"}, "ground_state": {"method": "r²SCAN", "program": "our DFT code", "energy_above_hull_meV_per_atom": 0, "magnetic_order": "none"}, "notes_on_the_results": {"notes": ["The remaining notes are on the crystal's structure and ground state.", "At its size, the gap in r²SCAN is typically 20 to 40% too narrow, by our tests, and can be under half the real one."]}, "run_times": {"this_property": ["Our DFT code, r²SCAN single point with Bader charges (14 atoms, 160 k-points): 9 s on 4 vCPUs (AMD EPYC)."]}}